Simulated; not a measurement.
{"formula": "Cs2CdSn3Se8", "space_group": "P2_12_12_1", "property": "point defect", "of": {"defect": "Co on Sn's site", "site": ["Sn", "4a", 0.2341, 0.4258, 0.9847]}, "method": {"name": "r²SCAN+rVV10 supercell at one k-point, searched from several starting structures in PBEsol, corrected for its size, and set against HSE06's band edges", "program": "VASP 6.6.1, with our DFT code for the band edges and the permittivity, and pydefect 0.10.1 for the correction", "known_error": "Twenty-nine levels of Ti to Cu, nearly all in tetrahedral semiconductors, were 0.2 eV from measured ones on average, but both in gaps of over 3.5 eV were 0.8 too high; formation energies were 0.5 eV off for Schottky and Frenkel pairs, nearly all in halides, and a like calculation of neutral oxygen vacancies was 0.8 eV off."}, "notes": ["Charges from +1 to −3 were calculated, in a supercell of 112 atoms whose images lie 15.0 Å apart. There, at one mean-value k-point, away from Γ, VASP relaxed 30 defect structures with PBEsol, and then, with r²SCAN+rVV10, the best at each charge that the defect held. A relaxation stops, often at its first step in the second functional, once it is predicted to gain under 4 meV more in the first or 8 meV in the second, and that gain is counted. One that runs out of steps may have up to 50 meV left. The size correction (after Kumagai and Oba) uses a static permittivity taken as 7.8 to 11.7 by axis. In our DFT code's perturbation theory with r²SCAN a polar vibration is too near zero in frequency to fix the permittivity, and that vibration is taken as real and very soft. Of three sites it is on the one that is lowest at a charge of −1, by 0.03 and 0.17 eV in PBEsol. Its other charges were started only there, and on another site its levels may differ.", "Only the nearest neighbours are listed, so longer bonds may be left out.", "The remaining notes are on the crystal's structure and ground state.", "The gap in r²SCAN+rVV10 is typically 20 to 30% too narrow, by our tests."], "caution": "Some of these results are doubtful; see the notes after them.", "structure": {"cell": {"a": 7.962, "b": 12.67, "c": 18.559}, "sites": [["Cs", "4a", 0.2442, 0.1844, 0.1565], ["Cs", "4a", 0.249, 0.8787, 0.0499], ["Cd", "4a", 0.0169, 0.9978, 0.3461], ["Sn", "4a", 0.0077, 0.479, 0.6535], ["Sn", "4a", 0.2341, 0.4258, 0.9847], ["Sn", "4a", 0.2393, 0.4433, 0.3231], ["Se", "4a", 0.0088, 0.1163, 0.9499], ["Se", "4a", 0.0151, 0.107, 0.7376], ["Se", "4a", 0.0253, 0.8751, 0.2298], ["Se", "4a", 0.0337, 0.8682, 0.4587], ["Se", "4a", 0.2358, 0.6323, 0.1588], ["Se", "4a", 0.2352, 0.6239, 0.9542], ["Se", "4a", 0.2411, 0.8596, 0.8506], ["Se", "4a", 0.2411, 0.6418, 0.3546]], "relaxed_in": "r²SCAN+rVV10", "starting_structure": "a measured one from the Crystallography Open Database"}, "values": {"host_band_gap_eV": 2.02, "stable_charges": [1, 0, -1, -2], "transition_levels": [{"charges": "+1/0", "above_valence_band_eV": 0.43, "below_conduction_band_eV": 1.58}, {"charges": "0/-1", "above_valence_band_eV": 0.87, "below_conduction_band_eV": 1.15}, {"charges": "-1/-2", "above_valence_band_eV": 1.69, "below_conduction_band_eV": 0.33}], "formation_energy_with_fermi_level_at_valence_band_top_eV": {"+1": 1.21, "0": 1.65, "-1": 2.52, "-2": 4.2}, "formation_energy_with_fermi_level_in_mid_gap_eV": 1.51, "growth_for_these_energies": {"favours_the_defect": "most", "chemical_potentials_from_elements_at_0_K_eV": {"Co": -0.24, "Sn": -0.62}, "in_equilibrium_with": ["solid CdSe from the Materials Project", "solid CoSe₂ from the Materials Project", "solid Cs₂SnSe₃ from the Materials Project"]}, "unpaired_electrons": {"+1": 0, "0": null, "-1": 4, "-2": 3}, "capture_of_a_carrier": {"charge_before": 1, "captures": "electron", "zero_phonon_line_eV": 1.58, "relaxation_energy_eV": 0.49, "mean_phonon_energy_meV": 18, "huang_rhys_factor": 26.8, "classical_barrier_to_nonradiative_capture_eV": 0.61, "emission_peak_if_radiative_eV": 1.09, "emission_width_at_300_K_eV": 0.38}}, "ground_state": {"method": "r²SCAN+rVV10", "program": "our DFT code", "energy_above_hull_meV_per_atom": 0, "magnetic_order": "none"}, "notes_on_the_results": {"notes": ["Aligned by the mean electrostatic potential, HSE06's valence-band top lies 0.27 eV below r²SCAN+rVV10's, and its conduction-band bottom 0.23 eV above r²SCAN+rVV10's, whose gap is 1.52 eV with the supercell's settings. These values leave out spin–orbit coupling, which narrows the ground state's gap by 0.08 eV. Unless it is said below, a deep level stays put while those edges move, so its depth changes by that edge's shift.", "At a charge of −1, with four unpaired electrons and 76% of the atoms' spin on one Co, it has 4 Se at 2.31 to 2.41 Å, where Sn had 4 Se at 2.49 to 2.57 Å. At a charge of −2, with three unpaired electrons and 89% of the atoms' spin on one Co, it has 4 Se at 2.38 to 2.47 Å, where Sn had 4 Se at 2.49 to 2.57 Å. At a charge of 0, with one unpaired electron and 83% of the atoms' spin on one Co, it has 4 Se at 2.21 to 2.32 Å, where Sn had 4 Se at 2.49 to 2.57 Å, and lies 0.3 Å off the site. At a charge of +1, it has 4 Se at 2.14 to 2.24 Å, where Sn had 4 Se at 2.49 to 2.57 Å, and lies 0.3 Å off the site.", "At a charge of +1 the defect can capture an electron from the conduction-band bottom, which frees 1.58 eV. The atoms then move, by 7.7 amu^½ Å in mass-weighted distance, and give 0.49 eV to phonons, so the emission peaks at 1.09 eV. Of that relaxation, 0.09 eV is the correction for the cell's size, mostly for the ions' polarisation beyond it. The motion and its forces are only those within the cell. By the forces that set off that motion, the phonons' mean energy is 18 meV, and so the Huang–Rhys factor is 27. That makes the band 0.22 eV wide at half its height in the cold, and 0.38 eV at 300 K. The two states' parabolas cross 0.61 eV up, which is the classical barrier to capture without light. Any error in HSE06's gap passes into these energies. Stiff modes rule the phonons' mean energy, so the Huang–Rhys factor is a lower bound. This isn't the light of a transition within Co's own d or f shells, which wasn't calculated. In our tests in GaN, this method's emission peaks were 0.15 to 0.9 eV too low.", "Where Co has a partly filled d or f shell, its levels are less sure, since r²SCAN misplaces such a shell. The spin isn't settled, since with three unpaired electrons the charge of 0 lies only about 0.08 eV higher than with one.", "With the Fermi level at the valence-band top, the formation energy is 7.22 eV at a charge of −3. By these runs that charge is never stable, and in a larger cell the defect may not keep it."]}, "run_times": {"this_property": ["Our DFT code, r²SCAN single point, 2 runs (56 atoms): 22 s (6 k-points) and 2.6 min (24 k-points) on 16 vCPUs.", "Our DFT code, r²SCAN single point with band energies, 3 runs (56 atoms, 6 k-points): from 2.4 min (bands at 27 k-points) to 6.4 min (bands at 14 k-points) on 16 vCPUs (Intel Xeon), summing to 13 min.", "Our DFT code, HSE06 single point with band energies (56 atoms, 4 k-points, bands at 1 k-point): 24 min on 32 vCPUs (Intel Xeon).", "Our DFT code, r²SCAN single point with band energies (56 atoms, 18 k-points, bands at 4 k-points): 55 s on 16 vCPUs (AMD EPYC).", "Our DFT code, r²SCAN DFPT Γ-point phonons, permittivity and Born charges with their ground state (56 atoms, 12 k-points, 24-point k-mesh for the density and further k-points of its own for the field's response): 31 min on 16 vCPUs (AMD EPYC).", "pydefect, finite-size charge corrections, 33 runs: 2 to 3 s each on 4 vCPUs, summing to 82 s.", "Its runs, timed or not, include those on the perfect crystal, and any on an element, but not those behind its hull of competing phases."]}}